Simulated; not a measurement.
{"formula": "CsKBiF6", "space_group": "P-31c", "property": "electric field gradients and quadrupole couplings", "method": {"name": "r²SCAN", "program": "dft", "known_error": "In our tests on 74 crystals, none a known magnet or with a U, 83 quadrupole couplings lay typically 10% from the measured ones, but small ones can be far off, and in four salts with nearly degenerate d orbitals Fe's Mössbauer splittings were mostly 1.6 to 3 times too large."}, "notes": ["The gradients are for atoms at rest. Vzz is the tensor's principal value of largest size. A coupling is the size of eQVzz/h, for the isotope's tabulated quadrupole moment Q (Stone, IAEA, INDC(NDS)-0833, 2021, and for Bi arXiv:2503.19488). The gradients are calculated with harder PAW data than usual, which can change the gradients at elements other than Bi by about a tenth.", "Spin–orbit coupling is left out, which can move the gradients at and beside Bi. In our tests it moved some heavy elements' by next to nothing, and Bi's in Bi₂Se₃ by over half.", "The gradients are those of the magnetic state, whose order, uneven filling of the orbitals or slight distortion can give a site a gradient or an asymmetry that the structure's symmetry forbids. Where it makes a site's atoms differ, the largest is given. An NQR line leaves out the hyperfine field of that order, which would split it.", "The remaining notes are on the crystal's structure and ground state.", "r²SCAN can choose the wrong magnetic order, or give one to a crystal that really has none."], "caution": "The crystal's structure or ground state is in some doubt; see the notes after the results.", "structure": {"cell": {"a": 6.599, "c": 11.608}, "sites": [["Cs", "2b", 0, 0, 0], ["K", "2c", "1/3", "2/3", 0.25], ["Bi", "2d", "2/3", "1/3", 0.25], ["F", "12i", 0.0575, 0.4032, 0.6479]], "relaxed_in": "r²SCAN", "starting_structure": "a calculated one from the Alexandria database"}, "values": {"sites": {"Cs": {"Vzz_1e21_V_per_m2": 1.14, "asymmetry": 0.0, "isotope": "133Cs", "quadrupole_coupling_size_MHz": 0.094, "highest_NQR_line_MHz": 0.02}, "K": {"Vzz_1e21_V_per_m2": 1.77, "asymmetry": 0.0, "isotope": "39K", "quadrupole_coupling_size_MHz": 2.58, "highest_NQR_line_MHz": 1.29}, "Bi": {"Vzz_1e21_V_per_m2": 6.31, "asymmetry": 0.0, "Vzz_axis": "along c", "isotope": "209Bi", "quadrupole_coupling_size_MHz": 64.3, "highest_NQR_line_MHz": 10.7}, "F": {"Vzz_1e21_V_per_m2": 11.3, "asymmetry": 0.03}}}, "ground_state": {"method": "r²SCAN", "program": "dft", "energy_above_hull_meV_per_atom": 76, "magnetic_order": "ferromagnetic", "kind_of_order_is_decided_in_this_method": false}, "notes_on_the_results": {"notes": ["By Löwdin's projections, Bi's p orbital along the axis of Vzz holds 0.43 electrons, and the two across it 0.45 each on average. These counts move charge from anions to cations, so they compare only between sites with like neighbours, and to about 0.03 electron. In our tests an imbalance of under 0.2 electron followed the gradient poorly.", "The remaining notes are on the crystal's structure and ground state.", "The magnetic order is undecided, since a rougher run with opposed spins, which are slight within the atomic spheres, ended near or below parallel spins and wasn't followed up.", "Where a spin is spread over several atoms, as here, the gap in r²SCAN was typically about half of HSE06's in our tests.", "By the formula's charges, its Bi has a partly filled s shell, so in the real crystal those ions may split into two valences, and have no moments. In our tests the lowest forms of BaBiO₃, SrBiO₃ and BiO₂ had two Bi sites and no moments."]}, "run_times": {"this_property": ["r²SCAN single point with electric field gradients (18 atoms, 144 k-points, spin-polarised, 800 eV cutoff): 87 s on 16 vCPUs (Intel Xeon).", "r²SCAN single point (18 atoms, 144 k-points, spin-polarised): 40 s on 16 vCPUs (Intel Xeon).", "Together these used 34 vCPU-minutes."]}}